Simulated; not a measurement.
{"formula": "Au4GaSnSb2", "space_group": "I4/mmm", "property": "Mössbauer parameters", "of": {"nucleus": "197Au"}, "method": {"name": "r²SCAN", "program": "dft", "known_error": "Those of linear gold(I) were 11 to 38% too small, and those of square-planar gold(III) up to 1.9 mm/s off, most of all where the measured one is near zero."}, "notes": ["Spin–orbit coupling is left out, which can move the gradients at and beside Au, Sn and Sb. In our tests it moved some heavy elements' by next to nothing, and Bi's in Bi₂Se₃ by over half.", "The line was fitted to shifts from −1.47 to +2.45 mm/s, so one outside that range may be further off."], "structure": {"cell": {"a": 5.618, "c": 11.299}, "sites": [["Au", "4c", 0, 0.5, 0], ["Au", "4e", 0, 0, 0.2373], ["Ga", "2a", 0, 0, 0], ["Sn", "2b", 0, 0, 0.5], ["Sb", "4d", 0, 0.5, 0.25]], "relaxed_in": "r²SCAN", "starting_structure": "a calculated one from the Alexandria database"}, "values": {"sites": {"Au1": {"isomer_shift_mm_per_s": null, "quadrupole_splitting_mm_per_s": 1.11, "Vzz_1e21_V_per_m2": 10.5, "asymmetry": 0.0, "Vzz_axis": "at right angles to c (towards a neighbouring Ga)"}, "Au2": {"isomer_shift_mm_per_s": null, "quadrupole_splitting_mm_per_s": 1.54, "Vzz_1e21_V_per_m2": 14.5, "asymmetry": 0, "Vzz_axis": "along c (along its bonds to Ga and Sn)"}}}, "ground_state": {"method": "r²SCAN", "program": "dft", "energy_above_hull_meV_per_atom": 59, "magnetic_order": "none"}, "notes_on_the_results": {"notes": ["The parameters are for atoms at rest. Velocities are for the γ ray of 77.3 keV. The splitting has the sign of eQVzz, for the ground level's tabulated quadrupole moment Q of +547 mb (Stone, IAEA, INDC(NDS)-0833, 2021). A site's number counts its element's sites in the structure's order.", "At Au1 the isomer shift comes out as +4.67 mm/s.", "At Au2 the isomer shift comes out as +4.46 mm/s.", "By Löwdin's projections in the DFT code, Au1's d orbitals hold 9.61 electrons, and dxy + dx²−y² − (dxz + dyz)/2 − dz² is −0.03, with z along the axis of Vzz; Au2's d orbitals hold 9.61 electrons, and dxy + dx²−y² − (dxz + dyz)/2 − dz² is −0.02, with z along the axis of Vzz. These counts move charge from anions to cations, so they compare only between sites with like neighbours, and to about 0.03 electron. A positive imbalance makes Vzz more positive, but uneven p orbitals, which aren't counted, often outweigh it.", "The isomer shift is against a source in Pt, from the density at the nucleus by a straight line that is fitted to the measured shifts of 12 sites. It misses those by nearly a fifth of their range, so the shift isn't given as a value.", "The remaining notes are on the crystal's structure and ground state.", "The crystal's relaxation began in space group Fmmm with 8 atoms in the primitive cell, and ended within 0.03 Å of the higher symmetry of space group I4/mmm."]}, "run_times": {"this_property": ["r²SCAN single point with electric field gradients (8 atoms, 2,304 k-points): 88 s on 4 vCPUs (Intel Xeon).", "r²SCAN single point with electric field gradients on a coarser k-mesh as a check (8 atoms, 1,024 k-points): 82 s on 4 vCPUs (Intel Xeon).", "r²SCAN single point (8 atoms, 600 k-points): 36 s on 4 vCPUs (AMD EPYC).", "Together these used 14 vCPU-minutes."]}}